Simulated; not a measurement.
{"formula": "CuIn4", "space_group": "I4/mmm", "property": "Bader charges", "method": {"name": "r²SCAN, with Bader's analysis of the density", "program": "our DFT code", "known_error": "In our tests on over 100 crystals, our DFT code's and VASP's mean charges of an element differed by 0.01 e in the median, and by about 0.3 e at most, in perchlorates, where our DFT code's match a calculation with all the electrons."}, "notes": ["A Bader charge is not an oxidation state: in a salt it's usually smaller, and in an alloy it also counts how the atoms share the space.", "Our own script averages the atoms' charges, and gives any maximum of the density on a bond between two like atoms of a non-metal or metalloid to those atoms.", "Electrons between the atoms, as in an electride, count as an atom's unless the density has a maximum there."], "caution": "The crystal's structure or ground state is in some doubt; see the notes after the results.", "structure": {"cell": {"a": 4.394, "c": 12.302}, "sites": [["Cu", "2a", 0, 0, 0], ["In", "8g", 0, 0.5, 0.1299]], "relaxed_in": "r²SCAN", "starting_structure": "a calculated one, made by putting other elements into a structure from the Materials Project or the Crystallography Open Database and relaxing it with the learned potential PET-OMat"}, "values": {"mean_charges_e": {"Cu": -0.44, "In": 0.11}, "mean_basin_volumes_Å3": {"Cu": 16.4, "In": 25.6}}, "ground_state": {"method": "r²SCAN", "program": "our DFT code", "energy_above_hull_meV_per_atom": 30, "magnetic_order": "none"}, "notes_on_the_results": {"notes": ["The remaining notes are on the crystal's structure and ground state.", "The crystal's relaxation moved far from the starting structure.", "The crystal's relaxation began in space group Ccce with 10 atoms in the primitive cell, and ended within 0.03 Å of the higher symmetry of space group I4/mmm."]}, "run_times": {"this_property": ["Our DFT code, r²SCAN single point with Bader charges (5 atoms, 800 k-points): 20 s on 4 vCPUs (Intel Xeon)."]}}